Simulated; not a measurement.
{"formula": "LiBaB9O15", "space_group": "R-3c", "property": "relaxed structure and ground state", "method": {"name": "BEEF-vdW", "program": "VASP 6.6.1", "in_general": "The crystal is relaxed with density functional theory in VASP, a plane-wave PAW code, using BEEF-vdW, a nonlocal van der Waals functional that was trained on molecules, solids and surfaces, with spin. DFT starts from a learned potential's guess (PET-MAD or PET-OMat) where that lies near the starting structure, and from the starting structure too where the guess goes far. A few collinear magnetic orders are tried wherever a moment survives, and the relaxation keeps the starting symmetry unless such an order lowers it. All this is at 0 K, for perfectly ordered crystals, without zero-point energy, spin–orbit coupling or a Hubbard U. VASP gives the energies, forces and stresses, and our own optimiser moves the atoms and the cell, with the stress corrected for the finite cutoff."}, "values": {"volume_Å3_per_atom": 11.92, "density_g_per_cm3": 2.58, "formation_energy_eV_per_atom": -2.527, "band_gap_eV": 5.55, "least_direct_gap_eV": 5.55, "magnetic_order": "none"}, "structure": {"cell": {"a": 11.173, "c": 17.198}, "sites": [["Li", "6a", 0, 0, 0.25], ["Ba", "6b", 0, 0, 0], ["B", "18e", 0.4294, 0, 0.25], ["B", "36f", 0.0669, 0.2696, 0.1896], ["O", "18e", 0.1726, 0, 0.25], ["O", "36f", 0.0176, 0.2687, 0.9713], ["O", "36f", 0.1037, 0.5522, 0.7949]], "relaxed_in": "BEEF-vdW", "starting_structure": "a measured one from the Crystallography Open Database", "before_relaxation": {"space_group": "R-3c", "cell": {"a": 10.964, "c": 17.033}, "sites": [["Li", "6a", 0, 0, 0.25], ["Ba", "6b", 0, 0, 0], ["B", "18e", 0.4306, 0, 0.25], ["B", "36f", 0.0646, 0.268, 0.1887], ["O", "18e", 0.1716, 0, 0.25], ["O", "36f", 0.016, 0.2688, 0.9725], ["O", "36f", 0.1067, 0.5514, 0.7933]]}}, "measured": ["The calculation began from the structure of COD 4336051 (Wu et al., Inorganic Chemistry, 2013, doi:10.1021/ic4015465)."], "notes_on_the_results": {"notes": ["Relaxed LiBaB₉O₁₅: space group R-3c, 52 atoms in the primitive cell, 11.92 Å³ per atom, 2.58 g/cm³", "Neighbours: Li has 3 O at 1.93 Å [LiO₃ trigonal plane]. Ba has 12 O (6 at 2.95 and 6 at 3.13 Å). B1 has 4 O (2 at 1.47 and 2 at 1.49 Å). B2 has 3 O (2 at 1.36 and 1 at 1.42 Å). O1 has 2 B at 1.42 Å (120° apart) and 1 Li at 1.93 Å. O2 and O3 have 2 B at 1.36 to 1.49 Å (120 to 122° apart) and 1 Ba at 2.95 to 3.13 Å.", "Formation energy: −2.527 eV per atom, from bcc Li (space group Im-3m), bcc Ba (space group Im-3m), α-rhombohedral B (space group R-3m) and O₂ molecules.", "Magnetism: no moments survive from a start with parallel spins.", "Band gap (BEEF-vdW): 5.55 eV, direct, at Γ."]}, "run_times": {"this_calculation": ["The learned potential PET-MAD, first guess at the structure, which DFT may not use (52 atoms): 15 s on 4 vCPUs (AMD EPYC).", "VASP, BEEF-vdW single point, 2 runs (52 atoms): 3.4 min (3×3×3 k-mesh, spin-polarised, light settings) and 5.4 min (50 k-points) on 32 vCPUs.", "The learned potential PET-OMat, finite-difference Hessian to precondition DFT's relaxation (52 atoms): 10 s on 4 vCPUs (AMD EPYC).", "VASP, BEEF-vdW relaxation (52 atoms, 3×3×3 k-mesh, 4 steps): 6.0 min on 32 vCPUs (Intel Xeon).", "VASP, BEEF-vdW single point with band energies (52 atoms, 3×3×3 k-mesh, bands at 30 k-points): 5.9 min on 32 vCPUs (Intel Xeon).", "Together these used 11 vCPU-hours."]}}